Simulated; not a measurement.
{"formula": "CsSbO(OH)4", "space_group": "P-1", "property": "orbital make-up of the electronic states", "method": {"name": "r²SCAN, with Löwdin's projections of the states", "program": "our DFT code", "known_error": "In our tests on 61 crystals, our DFT code and VASP agreed within 0.05 eV on a centre and 1 point on a share nine times in ten, but another choice of orbitals often changes a share by 10 to 60% of itself, and typically moves a centre by 0.1 eV, or by 0.3 for an early metal's d and 0.7 for a metal's p."}, "notes": ["Our DFT code projects the states on free atoms' orbitals, made orthogonal by Löwdin's method, and our own script averages over energy, so counts and shares are approximate.", "A shell's centre is the mean energy of the middle 80% of its filled states, over all its element's atoms, and its marks are the means around their 10% and 90% points. Its count includes its share of the bonds, so a formally empty shell has one too.", "What a shell has below the lowest energy that is counted, as in the 2s bands of N, O and F, is left out, so its count can be short.", "Energies are from the valence-band top, and states are counted down to −12 eV, or −17 for Cs 5p and Sb 5s. A shell may have gaps between its marks, so its centre is a mean and needn't be a level. Weight in a distant band can pull a mark far out, and the centre too.", "The shares of the highest filled and the lowest empty state are means over any states that are degenerate with them. Those within 0.3 eV can differ, since a flatter band nearby can outweigh that state.", "The empty d shell of Cs isn't projected on, so the other atoms' shares take in part of that weight.", "These states are calculated without spin–orbit coupling, which would split Cs 5p and Sb 5p.", "The remaining notes are on the crystal's structure and ground state.", "The gap in r²SCAN is typically 20 to 30% too narrow, by our tests."], "caution": "Some of these results are doubtful; see the notes after them.", "structure": {"cell": {"a": 6.514, "b": 6.559, "c": 7.506, "alpha": 90.54, "beta": 109.49, "gamma": 112.58}, "sites": [["Cs", "2i", 0.1684, 0.0159, 0.2868], ["Sb", "2i", 0.4603, 0.6332, 0.1423], ["O", "2i", 0.2212, 0.5579, 0.2667], ["O", "2i", 0.2477, 0.7308, 0.9358], ["O", "2i", 0.3158, 0.3251, 0.9959], ["O", "2i", 0.3321, 0.4541, 0.6331], ["O", "2i", 0.3679, 0.0573, 0.7222], ["H", "2i", 0.0833, 0.6171, 0.8752], ["H", "2i", 0.2792, 0.5216, 0.3956], ["H", "2i", 0.2733, 0.5435, 0.6886], ["H", "2i", 0.3399, 0.9484, 0.8103]], "relaxed_in": "r²SCAN", "starting_structure": "a calculated one from the Materials Project"}, "values": {"filled_shells": {"Cs 5p": {"electrons_per_atom": 6.0, "centre_eV": -5.54, "lower_mark_eV": -6.0, "upper_mark_eV": -4.5}, "Sb 5s": {"electrons_per_atom": 0.7, "centre_eV": -7.93, "lower_mark_eV": -8.5, "upper_mark_eV": -5.2}, "Sb 5p": {"electrons_per_atom": 1.1, "centre_eV": -4.34, "lower_mark_eV": -6.1, "upper_mark_eV": -2.2}, "O 2p": {"electrons_per_atom": 5.1, "centre_eV": -2.16, "lower_mark_eV": -6.0, "upper_mark_eV": -0.3}, "H 1s": {"electrons_per_atom": 0.3, "centre_eV": -5.41, "lower_mark_eV": -7.3, "upper_mark_eV": -3.4}}, "shares_within_0.3_eV_of_the_valence_band_top_percent": {"O 2p": 97, "the rest": 3}, "shares_within_0.3_eV_of_the_conduction_band_bottom_percent": {"O 2p": 22, "Sb 5s": 22, "H 1s": 8, "the rest": 48}, "shares_of_the_highest_filled_state_percent": {"O 2p": 98, "the rest": 2}, "shares_of_the_lowest_empty_state_percent": {"Sb 5s": 20, "O 2p": 19, "H 1s": 8, "the rest": 53}}, "ground_state": {"method": "r²SCAN", "program": "our DFT code", "energy_above_hull_meV_per_atom": 0, "magnetic_order": "none"}, "notes_on_the_results": {"notes": ["The highest energy at which Cs 5p holds most of the states is −5.19 eV, with no empty range between that and the next filled states.", "The rest of the states lies in shells that aren't named, such as most elements' outer s, or in no orbital, as between the atoms. At the conduction-band bottom it is so large that the named shells are a poor description. Most metals' empty p shells aren't projected on, so their neighbours' counts and shares take in part of that weight."]}, "run_times": {"this_property": ["Our DFT code, r²SCAN single point with density of states (22 atoms, 100 k-points, 800-point k-mesh for the density of states): 48 s on 16 vCPUs (AMD EPYC)."]}}